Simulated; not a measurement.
{"formula": "NaGeAs3", "space_group": "P2_1/m", "property": "orbital make-up of the electronic states", "method": {"name": "r²SCAN+rVV10, with Löwdin's projections of the states", "program": "our DFT code", "known_error": "In our tests on 61 crystals, our DFT code and VASP agreed within 0.05 eV on a centre and 1 point on a share nine times in ten, but another choice of orbitals often changes a share by 10 to 60% of itself, and typically moves a centre by 0.1 eV, or by 0.3 for an early metal's d and 0.7 for a metal's p."}, "notes": ["Our DFT code projects the states on free atoms' orbitals, made orthogonal by Löwdin's method, and our own script averages over energy, so counts and shares are approximate.", "A shell's centre is the mean energy of the middle 80% of its filled states, over all its element's atoms, and its marks are the means around their 10% and 90% points. Its count includes its share of the bonds, so a formally empty shell has one too.", "Energies are from the valence-band top, and states are counted down to −17 eV. A shell may have gaps between its marks, so its centre is a mean and needn't be a level. Weight in a distant band can pull a mark far out, and the centre too.", "The shares of the highest filled and the lowest empty state are means over any states that are degenerate with them. Those within 0.3 eV can differ, since a flatter band nearby can outweigh that state.", "The rest of the states lies in shells that aren't named, such as most elements' outer s, or in no orbital, as between the atoms. Most metals' empty p shells aren't projected on, so their neighbours' counts and shares take in part of that weight."], "caution": "The crystal's structure or ground state is in some doubt; see the notes after the results.", "values": {"filled_shells": {"Ge 4s": {"electrons_per_atom": 1.6, "centre_eV": -7.47, "lower_mark_eV": -11.9, "upper_mark_eV": -1.9}, "Ge 4p": {"electrons_per_atom": 2.5, "centre_eV": -2.86, "lower_mark_eV": -9.6, "upper_mark_eV": -0.6}, "As 4s": {"electrons_per_atom": 1.7, "centre_eV": -10.84, "lower_mark_eV": -13.6, "upper_mark_eV": -5.2}, "As 4p": {"electrons_per_atom": 3.4, "centre_eV": -3.25, "lower_mark_eV": -8.3, "upper_mark_eV": -1.0}}, "shares_within_0.3_eV_of_the_valence_band_top_percent": {"As 4p": 61, "Ge 4p": 28, "Ge 4s": 6, "As 4s": 3, "the rest": 3}, "shares_within_0.3_eV_of_the_conduction_band_bottom_percent": {"As 4p": 46, "Ge 4p": 24, "As 4s": 13, "Ge 4s": 6, "the rest": 10}, "shares_of_the_highest_filled_state_percent": {"As 4p": 68, "Ge 4p": 21, "Ge 4s": 6, "As 4s": 3, "the rest": 2}, "shares_of_the_lowest_empty_state_percent": {"As 4p": 45, "Ge 4p": 24, "As 4s": 13, "Ge 4s": 9, "the rest": 10}}, "structure": {"cell": {"a": 5.061, "b": 7.374, "c": 6.669, "beta": 104.13}, "sites": [["Na", "2e", 0.0211, 0.25, 0.0154], ["Ge", "2e", 0.4945, 0.25, 0.6969], ["As", "2e", 0.5395, 0.25, 0.3323], ["As", "4f", 0.1507, 0.002, 0.6757]], "relaxed_in": "r²SCAN+rVV10", "starting_structure": "a calculated one from the Alexandria database"}, "ground_state": {"method": "r²SCAN+rVV10", "program": "our DFT code", "energy_above_hull_meV_per_atom": 29, "magnetic_order": "none"}, "notes_on_the_results": {"notes": ["The remaining notes are on the crystal's structure and ground state.", "In r²SCAN+rVV10, a gap as narrow as this crystal's is often half the real one, or less."]}, "run_times": {"this_property": ["Our DFT code, r²SCAN+rVV10 single point with density of states (10 atoms, 120 k-points, 864-point k-mesh for the density of states): 46 s on 16 vCPUs (Intel Xeon)."]}}